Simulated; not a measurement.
{"formula": "Zr4CuInN2", "space_group": "P-6m2", "property": "orbital make-up of the electronic states", "method": {"name": "r²SCAN, with Löwdin's projections of the states", "program": "our DFT code", "known_error": "In our tests on 61 crystals, our DFT code and VASP agreed within 0.05 eV on a centre and 1 point on a share nine times in ten, but another choice of orbitals often changes a share by 10 to 60% of itself, and typically moves a centre by 0.1 eV, or by 0.3 for an early metal's d and 0.7 for a metal's p."}, "notes": ["Our DFT code projects the states on free atoms' orbitals, made orthogonal by Löwdin's method, and our own script averages over energy, so counts and shares are approximate.", "A shell's centre is the mean energy of the middle 80% of its filled states, over all its element's atoms, and its marks are the means around their 10% and 90% points. Its count includes its share of the bonds, so a formally empty shell has one too.", "What a shell has below the lowest energy that is counted, as in the 2s bands of N, O and F, is left out, so its count can be short.", "Energies are from the Fermi level, and states are counted down to −12 eV, or −17 for In 5s. A shell may have gaps between its marks, so its centre is a mean and needn't be a level. Weight in a distant band can pull a mark far out, and the centre too.", "Densities of states are of both spins, and are converged to about 5%, except beside narrow peaks and in dips. Those at the Fermi level are averaged over about 0.1 eV, so beside a steep edge they take in its tail.", "The rest of the states lies in shells that aren't named, such as most elements' outer s, or in no orbital, as between the atoms. Most metals' empty p shells aren't projected on, so their neighbours' counts and shares take in part of that weight.", "These states are calculated without spin–orbit coupling, which would split In 5p."], "values": {"filled_shells": {"Zr 4d": {"electrons_per_atom": 2.8, "centre_eV": -2.54, "lower_mark_eV": -5.6, "upper_mark_eV": -0.3}, "Cu 3d": {"electrons_per_atom": 9.6, "centre_eV": -3.0, "lower_mark_eV": -3.4, "upper_mark_eV": -2.3}, "In 5s": {"electrons_per_atom": 1.1, "centre_eV": -5.5, "lower_mark_eV": -8.1, "upper_mark_eV": -2.5}, "In 5p": {"electrons_per_atom": 2.2, "centre_eV": -2.56, "lower_mark_eV": -6.5, "upper_mark_eV": -0.9}, "N 2p": {"electrons_per_atom": 4.0, "centre_eV": -5.18, "lower_mark_eV": -6.1, "upper_mark_eV": -4.0}}, "states_at_the_fermi_level_per_eV_per_atom": 0.54, "mean_states_per_eV_per_atom_in_ranges_from_the_fermi_level": {"−1.5 to 0 eV": 0.59, "−0.3 to 0 eV": 0.76, "0 to 0.3 eV": 0.41, "0 to 1.5 eV": 0.45}, "shares_at_the_fermi_level_percent": {"Zr 4d": 71, "N 2p": 5, "Cu 3d": 3, "In 5p": 3, "the rest": 17}, "states_at_the_fermi_level_per_eV_per_atom_of_its_element": {"Zr 4d": 0.78, "Cu 3d": 0.14, "In 5s": 0.016, "In 5p": 0.14, "N 2p": 0.11}}, "structure": {"cell": {"a": 3.285, "c": 14.126}, "sites": [["Zr", "2g", 0, 0, 0.3245], ["Zr", "2h", "1/3", "2/3", 0.1468], ["Cu", "1a", 0, 0, 0], ["In", "1d", "1/3", "2/3", 0.5], ["N", "2i", "2/3", "1/3", 0.2357]], "relaxed_in": "r²SCAN", "starting_structure": "a calculated one from the Open Quantum Materials Database"}, "ground_state": {"method": "r²SCAN", "program": "our DFT code", "energy_above_hull_meV_per_atom": 105, "magnetic_order": "none"}, "notes_on_the_results": {"notes": ["Within 1.5 eV of the Fermi level the density of states, per eV and atom and averaged over about 0.1 eV, is highest (0.86) at −1.40 eV. It stays above half of that from −2.12 to −0.88 eV, which reaches beyond those 1.5 eV. Within 1.5 eV of the Fermi level it is lowest (0.20) at −0.65 eV."]}, "run_times": {"this_property": ["Our DFT code, r²SCAN single point with density of states (8 atoms, 432 k-points, 2,645-point k-mesh for the density of states): 82 s on 4 vCPUs (Intel Xeon)."]}}